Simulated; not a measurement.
{"formula": "TeO2", "space_group": "Pbca", "property": "point defect", "of": {"defect": "S on O's site", "site": ["O", "8c", 0.2137, 0.0808, 0.6666]}, "method": {"name": "HSE06 supercell at one k-point, with the atoms held where r²SCAN+rVV10 left them after a search in PBEsol, and corrected for its size", "program": "VASP 6.6.1, with our DFT code for the band gap and the permittivities, and pydefect 0.10.1 for the correction", "known_error": "This sort of defect wasn't checked systematically, but donors' levels deeper than 0.1 eV were 0.3 eV from measured ones on average, and anion vacancies' 0.5 eV."}, "notes": ["Charges from +4 to −2 were calculated, in a supercell of 96 atoms whose images lie 11.2 Å apart. There, at one mean-value k-point, away from Γ, VASP relaxed 23 defect structures with PBEsol, and then, with r²SCAN+rVV10, the best at each charge that the defect held. A relaxation stops, often at its first step in the second functional, once it is predicted to gain under 4 meV more in the first or 8 meV in the second, and that gain is counted. One that runs out of steps may have up to 50 meV left. The size correction (after Kumagai and Oba) uses a static permittivity of 8 to 23 by axis. Of two sites it is on the one that is lowest at a charge of 0, by 0.37 eV in PBEsol. Its other charges were started only there, and on another site its levels may differ.", "No charge more positive than +4 was calculated, though it may reach one, so a level may be missing. An electron that might trap itself beside it wasn't sought. Only the nearest neighbours are listed, so longer bonds may be left out.", "The remaining notes are on the crystal's structure and ground state.", "A real form can lie above another if it is made at high pressure or temperature. DFT can also misrank two forms, as r²SCAN puts rutile above anatase, and hcp Co above bcc.", "The gap in r²SCAN+rVV10 is typically 20 to 30% too narrow, by our tests."], "caution": "Some of these results are doubtful; see the notes after them.", "values": {"host_band_gap_eV": 3.29, "stable_charges": [4, 2, 0], "further_charges_may_be_stable": true, "transition_levels": [{"charges": "+4/+2", "above_valence_band_eV": 0.9, "below_conduction_band_eV": 2.4}, {"charges": "+2/0", "above_valence_band_eV": 0.9, "below_conduction_band_eV": 2.39}]}, "structure": {"cell": {"a": 5.359, "b": 5.61, "c": 12.159}, "sites": [["Te", "8c", 0.0205, 0.123, 0.1177], ["O", "8c", 0.139, 0.1697, 0.9715], ["O", "8c", 0.2137, 0.0808, 0.6666]], "relaxed_in": "r²SCAN+rVV10", "starting_structure": "a measured one from the Crystallography Open Database"}, "ground_state": {"method": "r²SCAN+rVV10", "program": "our DFT code", "energy_above_hull_meV_per_atom": 7, "magnetic_order": "none"}, "notes_on_the_results": {"notes": ["VASP then ran HSE06 on six of the defect's structures and on the perfect cell, with the atoms held. Those are the states that were stable in r²SCAN or might become so, and the hybrid hasn't tested any other charge. The valence-band top is the perfect cell's highest level, moved by r²SCAN's step from its k-point to the true top, and the gap of 3.3 eV is HSE06's by our DFT code. These values leave out spin–orbit coupling, which narrows the ground state's gap by 0.07 eV.", "As the Fermi level rises through the gap, the defect's charge goes from +4 to +2, then 0. (+4/+2) lies 0.90 eV above the valence-band top and 2.40 eV below the conduction-band bottom. It takes more than one electron at once (negative U), and there the charge +3 lies 0.45 eV higher. (+2/0) lies 0.90 eV above the valence-band top and 2.39 eV below the conduction-band bottom. It takes more than one electron at once (negative U), and there the charge +1 lies 0.29 eV higher. No negative state was found to be stable in the gap.", "Counting from the valence-band top, the study from r²SCAN+rVV10's energies, in the same gap, has (+4/+2) at 0.82 eV; (+2/0) at 0.94 eV.", "At a charge of 0, it has 2 Te at 2.40 to 2.47 Å, where O had 2 Te at 1.92 to 2.05 Å, and lies 0.4 Å off the site. At a charge of +2, it has 3 Te at 2.41 to 2.91 Å and 1 O at 2.89 Å, where O had 2 Te at 1.92 to 2.05 Å, and lies 1.0 Å off the site. At a charge of +4, it has 1 O at 1.62 Å, where O had 2 Te at 1.92 to 2.05 Å (of which 2 Te are now 2.83 to 3.30 Å away), and lies 1.4 Å off the site.", "HSE06 often makes so wide a gap too narrow, by a few tenths of an eV or, in the widest, by over 2 eV, so levels may lie further from one edge or both than is given, and one just inside the true gap may be missed.", "The remaining notes are on the crystal's structure and ground state.", "The crystal lies 7 meV per atom above another structure of this formula, a measured one (COD 1530871) in space group P4_32_12, whose strongest bonds, judged by their lengths, form a three-dimensional network."]}, "run_times": {"this_property": ["Our DFT code, r²SCAN single point, 2 runs (24 atoms): 9 s (24 k-points) and 24 s (100 k-points) on 4 vCPUs (AMD EPYC).", "Our DFT code, r²SCAN single point with band energies (24 atoms, 24 k-points, bands at 70 k-points): 13 s on 16 vCPUs (AMD EPYC).", "Our DFT code, r²SCAN single point with band energies, 2 runs (24 atoms): 12 s (24 k-points, bands at 12 k-points) and 24 s (64 k-points, bands at 4 k-points) on 4 vCPUs (AMD EPYC).", "Our DFT code, HSE06 single point with band energies (24 atoms, 24 k-points, bands at 1 k-point): 91 s on 16 vCPUs (AMD EPYC).", "Our DFT code, r²SCAN DFPT Γ-point phonons, permittivity and Born charges with their ground state (24 atoms, 48 k-points, further k-points of its own for the field's response): 84 s on 16 vCPUs (AMD EPYC).", "pydefect, finite-size charge corrections, 34 runs: 2 to 12 s each on 4 vCPUs, summing to 2.2 min.", "Its runs, timed or not, include those on the perfect crystal, and the semilocal search for the defect's structures."]}}